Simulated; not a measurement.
{"material": "amorphous Ga₀.₆Ba₀.₄O₁.₃ on 4H-SiC", "family": "amorphous insulators on GaN and silicon carbide", "design": {"channel": "4H-SiC", "host": "Ga", "guest": "Ba", "share": 0.4, "nitrogen": 0}, "what": "one cell of amorphous Ga₀.₆Ba₀.₄O₁.₃", "formula": "Ba19Ga28O61", "method": "Quenched from the melt with the learned potential PET-MAD, which also gave the vibrations, and relaxed with its cell in r²SCAN (our DFT code). The gap with vibrations is from one snapshot, so its difference from the gap at rest is noisy. A gap is at Γ. It passes over one filled level for every 20 anions, and up to as many empty ones that are spread over fewer than ten atoms. The optical permittivity is from r²SCAN in VASP.", "check_against_measurements": {"summary": "Barriers for holes were compared with 18 photoemission values from three groups, mostly of simple oxides on GaN. A change of insulator within one group's values was 0.63 eV off, against 1.03 eV for predicting no change, but among the metal oxides alone it was hardly better than predicting no change. Barriers for electrons failed the same check (1.6 eV off, no better than no change), and oxynitrides, the interface's own dipole and the other properties are unchecked.", "properties": {"barrier for holes": {"bar": "missed, with an error in a change of 0.63 eV, where 0.5 was allowed and predicting no change gives 1.03", "least_change_taken_as_resolved": "0.65 eV"}}, "failed": {"barrier for electrons": "an error in a change of 1.63 eV, against a bar of 0.50 and 1.60 for predicting no change"}}, "known_limit": "Against 12 measured cases on GaN and SiC, ten of this method's conduction edges were within about 0.8 eV, as often high as low. MgO's was about 3 eV too low, and that of an oxide of Al and Ti 1.5 eV too high. So a change in the barrier for electrons between insulators was no better than predicting none.", "caveats": ["By our own rule, a cell is partly crystallised if its cations' strongest Bragg peak is over half a perfect crystal's. Glassy ones have 0.15 to 0.4 of it, and some lie between.", "The hybrid's gaps of these glasses can miss those of real films by about 2 eV either way. Silica's is 9.9 eV against a measured 8.9 (Afanas'ev and Stesmans, 2000), and MgO's barriers on GaN are 2.3 eV for holes and 0.1 for electrons, against a measured 1.2 and 2.8 (Supardan and colleagues, 2019)."], "quench_ps": 13.8, "partly_crystallised": false, "density_g_cm3": 4.874, "optical_permittivity_zz": 3.141, "gap_ev": {"r2scan": 3.046, "hse06": 4.071, "dielectric_dependent_pbe0": 5.428, "dielectric_dependent_pbe0_with_vibrations": 5.275}, "cations": {"Ba": {"anions_around": 6.105, "median_bond_angstrom": 2.76}, "Ga": {"anions_around": 4.036, "median_bond_angstrom": 1.849}}, "largest_force_left_ev_angstrom": 0.038, "structure_from_learned_potential": {"lattice_angstrom": [[12.397, 0.0, 0.0], [0.0, 12.397, 0.0], [0.0, 0.0, 12.397]], "sites_fractional": [["O", 0.7732, 0.4733, 0.5452], ["O", 0.5698, 0.0195, 0.3053], ["O", 0.5661, 0.2527, 0.9927], ["Ga", 0.9829, 0.254, 0.3396], ["O", 0.2788, 0.7455, 0.465], ["O", 0.4031, 0.5839, 0.3254], ["Ga", 0.5442, 0.622, 0.9774], ["Ga", 0.0193, 0.9937, 0.8089], ["Ga", 0.6574, 0.9669, 0.2035], ["O", 0.2969, 0.5588, 0.1052], ["Ba", 0.7194, 0.6547, 0.1826], ["O", 0.249, 0.5063, 0.4977], ["O", 0.0213, 0.3808, 0.2767], ["Ga", 0.8477, 0.083, 0.1701], ["Ga", 0.8115, 0.5962, 0.9091], ["O", 0.5818, 0.0827, 0.6087], ["Ba", 0.2479, 0.2634, 0.4989], ["Ga", 0.2536, 0.9878, 0.6975], ["O", 0.1614, 0.6094, 0.2935], ["O", 0.8731, 0.5445, 0.0422], ["Ba", 0.5116, 0.2204, 0.2707], ["Ba", 0.9238, 0.3452, 0.0788], ["Ba", 0.787, 0.877, 0.9699], ["Ga", 0.4214, 0.5388, 0.1842], ["O", 0.0414, 0.8726, 0.2922], ["O", 0.674, 0.2643, 0.4766], ["Ba", 0.4253, 0.9945, 0.4787], ["O", 0.8319, 0.2598, 0.6749], ["O", 0.6322, 0.8389, 0.1452], ["O", 0.5309, 0.335, 0.6533], ["Ba", 0.4553, 0.8003, 0.2723], ["O", 0.3038, 0.2119, 0.2683], ["O", 0.9785, 0.7565, 0.5259], ["O", 0.3504, 0.8775, 0.6607], ["Ga", 0.553, 0.2218, 0.5632], ["O", 0.8716, 0.1989, 0.253], ["Ba", 0.2148, 0.3595, 0.1623], ["O", 0.2549, 0.9717, 0.3325], ["O", 0.1224, 0.92, 0.7264], ["Ba", 0.9929, 0.5442, 0.4209], ["O", 0.7037, 0.0926, 0.1184], ["O", 0.5081, 0.4806, 0.9424], ["O", 0.5183, 0.6349, 0.1253], ["Ga", 0.3174, 0.7432, 0.609], ["Ga", 0.6789, 0.1565, 0.9788], ["Ba", 0.3028, 0.5385, 0.8863], ["Ba", 0.0906, 0.9415, 0.4917], ["O", 0.4637, 0.6993, 0.878], ["O", 0.8215, 0.5329, 0.7777], ["O", 0.9925, 0.3561, 0.8416], ["Ga", 0.8418, 0.7746, 0.4866], ["O", 0.6099, 0.5663, 0.7119], ["Ba", 0.5062, 0.9919, 0.78], ["Ga", 0.9657, 0.6675, 0.0409], ["O", 0.537, 0.7988, 0.4549], ["O", 0.1097, 0.6552, 0.0386], ["Ga", 0.2721, 0.6153, 0.3953], ["Ga", 0.0564, 0.3972, 0.7146], ["O", 0.0822, 0.2728, 0.6363], ["O", 0.0945, 0.1568, 0.3633], ["Ga", 0.1716, 0.897, 0.2316], ["O", 0.931, 0.0614, 0.5526], ["Ga", 0.2069, 0.1057, 0.2779], ["Ba", 0.2442, 0.8724, 0.9363], ["O", 0.5978, 0.8145, 0.7027], ["O", 0.0401, 0.5168, 0.6259], ["O", 0.8122, 0.9586, 0.2509], ["O", 0.2101, 0.6733, 0.6927], ["O", 0.7928, 0.2493, 0.9282], ["Ga", 0.9649, 0.1915, 0.6045], ["O", 0.4582, 0.3966, 0.165], ["Ba", 0.5097, 0.4985, 0.5292], ["Ga", 0.192, 0.54, 0.6307], ["O", 0.6871, 0.6567, 0.9622], ["O", 0.1624, 0.0278, 0.1514], ["Ga", 0.5268, 0.6884, 0.7412], ["O", 0.9118, 0.7065, 0.9083], ["O", 0.8948, 0.7666, 0.125], ["O", 0.205, 0.4327, 0.7372], ["Ga", 0.4628, 0.357, 0.0184], ["Ga", 0.1979, 0.6564, 0.1577], ["O", 0.9044, 0.9064, 0.8039], ["O", 0.4231, 0.6459, 0.6435], ["Ba", 0.7604, 0.0788, 0.4263], ["O", 0.1063, 0.0157, 0.9281], ["Ga", 0.0663, 0.0862, 0.0514], ["O", 0.2515, 0.7979, 0.1577], ["O", 0.093, 0.2299, 0.0468], ["O", 0.9701, 0.1306, 0.7708], ["O", 0.3248, 0.3393, 0.9713], ["O", 0.9268, 0.041, 0.0584], ["Ga", 0.9064, 0.8354, 0.2543], ["Ba", 0.2012, 0.2197, 0.8563], ["Ga", 0.7476, 0.5695, 0.6547], ["Ba", 0.0038, 0.726, 0.724], ["O", 0.2483, 0.0743, 0.5809], ["Ba", 0.6388, 0.3775, 0.8113], ["O", 0.9152, 0.2786, 0.4748], ["Ga", 0.7884, 0.3294, 0.5421], ["O", 0.4451, 0.2155, 0.462], ["O", 0.8385, 0.7355, 0.3422], ["O", 0.3114, 0.0355, 0.8264], ["Ga", 0.8929, 0.2491, 0.8183], ["Ba", 0.7772, 0.019, 0.6962], ["O", 0.7543, 0.8917, 0.5221], ["Ga", 0.6358, 0.8027, 0.5584], ["O", 0.7431, 0.6888, 0.5662], ["O", 0.6716, 0.0443, 0.8877]]}, "structure_after_r2scan": {"lattice_angstrom": [[12.607, 0.198, 0.158], [0.198, 12.31, 0.097], [0.158, 0.097, 12.161]], "sites_fractional": [["O", 0.7681, 0.4845, 0.5395], ["O", 0.5705, 0.0062, 0.3169], ["O", 0.5584, 0.243, 0.9977], ["Ga", 0.9787, 0.2547, 0.3356], ["O", 0.2983, 0.7385, 0.4623], ["O", 0.3966, 0.5722, 0.3262], ["Ga", 0.5509, 0.6219, 0.9829], ["Ga", 0.0159, 0.0007, 0.8097], ["Ga", 0.6635, 0.9577, 0.2133], ["O", 0.3032, 0.5656, 0.0943], ["Ba", 0.726, 0.6497, 0.2005], ["O", 0.2237, 0.5055, 0.4932], ["O", 0.0165, 0.3816, 0.2688], ["Ga", 0.8466, 0.0798, 0.1717], ["Ga", 0.8142, 0.5831, 0.9178], ["O", 0.5808, 0.0916, 0.6135], ["Ba", 0.2481, 0.2718, 0.4963], ["Ga", 0.2532, 0.9879, 0.7014], ["O", 0.1617, 0.6115, 0.2887], ["O", 0.8821, 0.5402, 0.0533], ["Ba", 0.5005, 0.2087, 0.2564], ["Ba", 0.9213, 0.3373, 0.0735], ["Ba", 0.7831, 0.8682, 0.9727], ["Ga", 0.4201, 0.5367, 0.1808], ["O", 0.0446, 0.8806, 0.2891], ["O", 0.6653, 0.2788, 0.4759], ["Ba", 0.4251, 0.0021, 0.4855], ["O", 0.8202, 0.2686, 0.6727], ["O", 0.6387, 0.8324, 0.1518], ["O", 0.5105, 0.3445, 0.6495], ["Ba", 0.4628, 0.7855, 0.2859], ["O", 0.2979, 0.2161, 0.2644], ["O", 0.9944, 0.7851, 0.5256], ["O", 0.3459, 0.8731, 0.6592], ["Ga", 0.5442, 0.2304, 0.5619], ["O", 0.8693, 0.1958, 0.2555], ["Ba", 0.2113, 0.369, 0.1555], ["O", 0.2562, 0.9758, 0.3349], ["O", 0.1201, 0.9292, 0.7221], ["Ba", 0.9937, 0.5387, 0.4156], ["O", 0.7033, 0.0877, 0.1246], ["O", 0.5131, 0.4824, 0.9427], ["O", 0.5233, 0.6302, 0.1342], ["Ga", 0.3149, 0.7373, 0.6131], ["Ga", 0.6758, 0.1517, 0.9808], ["Ba", 0.3177, 0.5402, 0.8659], ["Ba", 0.0905, 0.962, 0.493], ["O", 0.476, 0.7086, 0.8834], ["O", 0.8093, 0.5069, 0.7919], ["O", 0.9835, 0.3489, 0.8454], ["Ga", 0.8596, 0.7832, 0.4905], ["O", 0.6168, 0.5744, 0.7042], ["Ba", 0.5054, 0.987, 0.7852], ["Ga", 0.9683, 0.6641, 0.0392], ["O", 0.5841, 0.7195, 0.4439], ["O", 0.1113, 0.67, 0.0343], ["Ga", 0.2668, 0.6121, 0.3932], ["Ga", 0.0458, 0.3957, 0.7163], ["O", 0.0694, 0.2773, 0.6262], ["O", 0.0923, 0.1597, 0.3625], ["Ga", 0.1776, 0.8992, 0.2355], ["O", 0.9176, 0.0704, 0.5443], ["Ga", 0.2055, 0.1098, 0.2739], ["Ba", 0.2379, 0.8723, 0.9453], ["O", 0.5888, 0.8164, 0.6836], ["O", 0.0264, 0.5233, 0.6337], ["O", 0.8153, 0.9529, 0.2544], ["O", 0.2043, 0.6703, 0.6921], ["O", 0.7818, 0.2475, 0.9289], ["Ga", 0.9532, 0.1982, 0.6003], ["O", 0.4515, 0.3921, 0.1637], ["Ba", 0.523, 0.5161, 0.5165], ["Ga", 0.1756, 0.5394, 0.6321], ["O", 0.6929, 0.6491, 0.975], ["O", 0.1676, 0.0288, 0.1472], ["Ga", 0.5272, 0.6912, 0.7394], ["O", 0.908, 0.6949, 0.9048], ["O", 0.8973, 0.7649, 0.1261], ["O", 0.1921, 0.428, 0.7382], ["Ga", 0.4616, 0.3572, 0.015], ["Ga", 0.2016, 0.6613, 0.151], ["O", 0.9066, 0.9106, 0.8112], ["O", 0.417, 0.6385, 0.6608], ["Ba", 0.7496, 0.0878, 0.425], ["O", 0.1059, 0.0258, 0.9222], ["Ga", 0.0685, 0.0919, 0.0515], ["O", 0.2586, 0.7991, 0.1597], ["O", 0.0996, 0.2346, 0.0477], ["O", 0.955, 0.1318, 0.7618], ["O", 0.3294, 0.3437, 0.9614], ["O", 0.9301, 0.0529, 0.0559], ["Ga", 0.9167, 0.8311, 0.2564], ["Ba", 0.209, 0.2241, 0.8533], ["Ga", 0.7591, 0.5684, 0.6633], ["Ba", 0.0044, 0.7367, 0.724], ["O", 0.2561, 0.085, 0.5882], ["Ba", 0.6311, 0.3737, 0.8019], ["O", 0.9074, 0.2896, 0.4691], ["Ga", 0.7801, 0.3387, 0.5362], ["O", 0.4445, 0.2104, 0.4565], ["O", 0.8605, 0.7254, 0.35], ["O", 0.3131, 0.0297, 0.8304], ["Ga", 0.8811, 0.2517, 0.8163], ["Ba", 0.7745, 0.0136, 0.6944], ["O", 0.7509, 0.8888, 0.5077], ["Ga", 0.6554, 0.7813, 0.5513], ["O", 0.7856, 0.703, 0.6035], ["O", 0.669, 0.0387, 0.8895]]}, "run_times": ["r²SCAN and HSE06 on the channel's crystal in our DFT code (8 atoms): 8 s on 16 vCPUs (Intel Xeon).", "melt, quench and vibrations of the glass with PET-MAD, 6 runs (108 atoms): 1,372 to 1,955 s each on 4 vCPUs (AMD EPYC).", "r²SCAN relaxation of the glass in our DFT code, 6 runs (108 atoms): 368 to 705 s each on 16 vCPUs (Intel Xeon).", "levels of the glass in our DFT code, once with HSE06 and twice with dielectric-dependent PBE0, 6 runs (108 atoms): 578 to 1,204 s each on 16 vCPUs (Intel Xeon).", "melt and quench of the insulator on the channel with PET-MAD, 10 runs (279 atoms): 1,288 to 1,830 s each on 16 vCPUs (AMD EPYC).", "r²SCAN relaxation of the stack in our DFT code, 10 runs (375 atoms): 251 to 563 s each on 16 vCPUs (Intel Xeon)."]}